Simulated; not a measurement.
{"formula": "Ca3Rh7B2", "space_group": "R-3m", "property": "relaxed structure and formation energy", "method": {"name": "r²SCAN", "program": "dft", "known_error": "On alloys and other crystals with few anions or none in our tests, it missed measured formation enthalpies by 0.05 eV per atom and volumes by 1.5% on average. Its competing phases and elements may have used any of our builds. Put on one zero, their energies agreed within 0.13 meV per atom in nine of ten, but about one magnetic run in fifty ended in another state."}, "notes": ["A learned potential took the relaxation's first steps, and DFT finished it. No distortion of lower symmetry was looked for, except any that an order of spins or orbitals brings, so the crystal may be unstable against one.", "The hull is built from a list of measured and predicted phases of these elements, in the same method. Most of those were relaxed by a learned potential and then loosely by DFT, which in a few left the potential's cell as it was.", "In our tests the cohesive energies of 22 transition metals missed by 0.4 eV per atom on average, and a compound carries its elements' errors in proportion.", "The states at the Fermi level are averaged over about 0.1 eV.", "A label such as Ca1 counts that element's sites, in the structure's order.", "The formation energy is relative to fcc Ca, fcc Rh and α-rhombohedral B.", "Our list of phases has no other structure of this formula, so none was compared."], "structure": {"cell": {"a": 5.394, "c": 22.228}, "sites": [["Ca", "3a", 0, 0, 0], ["Ca", "6c", 0, 0, 0.1421], ["Rh", "3b", 0, 0, 0.5], ["Rh", "18h", 0.1648, 0.8352, 0.4002], ["B", "6c", 0, 0, 0.333]], "relaxed_in": "r²SCAN", "before_relaxation": {"source": "a calculated one from the Alexandria database", "space_group": "R-3m", "cell": {"a": 5.442, "c": 22.446}, "sites": [["Ca", "3a", 0, 0, 0], ["Ca", "6c", 0, 0, 0.1423], ["Rh", "3b", 0, 0, 0.5], ["Rh", "18h", 0.1649, 0.8351, 0.4001], ["B", "6c", 0, 0, 0.3329]]}}, "values": {"formation_energy_eV_per_atom": -0.531, "energy_above_hull_meV_per_atom": 36, "cohesive_energy_eV_per_atom": 5.26, "band_gap_eV": 0.0, "states_at_fermi_level_per_eV_per_atom": 0.62, "unenhanced_sommerfeld_coefficient_mJ_per_K2_per_mol_of_atoms": 1.46, "density_g_per_cm3": 7.67, "volume_Å3_per_atom": 15.56, "magnetic_order": "none", "dimensions_of_bonding": 3, "is_polar": false, "nearest_neighbours_Å": {"Rh–B": 2.15, "Rh–Rh": 2.67, "Ca–Rh": 3.08, "Ca–Ca": 3.16}, "neighbours": {"Ca1": "12 Rh at 3.08 Å, 6 B at 3.11 Å and 2 Ca at 3.16 Å", "Ca2": "4 Ca (1 at 3.16 and 3 at 3.30 Å) and 12 Rh (3 at 3.16, 6 at 3.17 and 3 at 3.18 Å)", "Rh1": "6 Rh at 2.70 Å and 6 Ca at 3.16 Å [icosahedron]", "Rh2": "2 B at 2.15 and 2.16 Å (93° apart), 6 Rh at 2.67 to 2.98 Å and 5 Ca (2 at 3.08, 2 at 3.17 and 1 at 3.18 Å)", "B": "6 Rh (3 at 2.15 and 3 at 2.16 Å) and 3 Ca at 3.11 Å"}, "lowest_mixture_of_other_formulas": [{"formula": "CaRh3B2", "space_group": "P6/mmm", "share_of_atoms": 0.5, "formation_energy_eV_per_atom": -0.687, "structure_is_from": "the Materials Project"}, {"formula": "CaRh2", "space_group": "P6_3/mmc", "share_of_atoms": 0.5, "formation_energy_eV_per_atom": -0.448, "structure_is_by_analogy": true}], "energy_above_that_mixture_meV_per_atom": 36}, "notes_on_the_results": {"notes": ["The relaxed crystal is itself among the listed phases, one from Alexandria.", "No lower state came from starting with parallel or opposed spins."]}, "run_times": {"relaxation_and_ground_state": ["The learned potential PET-MAD, first guess at the structure, which DFT may not use (12 atoms): 10 s on 4 vCPUs (Intel Xeon).", "r²SCAN single point, 4 runs (12 atoms): from 3 s (196 k-points, light settings) to 3 s (196 k-points, spin-polarised, light settings) on one H100 GPU, summing to 11 s.", "r²SCAN single point, 4 runs (spin-polarised, light settings): from 6 s (12 atoms, 196 k-points) to 39 s (24 atoms, 100 k-points) on 16 vCPUs (Intel Xeon), summing to 88 s.", "r²SCAN single point, 2 runs (12 atoms, light settings): 5 s (200 k-points) and 8 s (196 k-points, spin-polarised) on 4 vCPUs (AMD EPYC).", "r²SCAN relaxation (12 atoms, 196 k-points, 6 steps): 17 s on 16 vCPUs (Intel Xeon).", "r²SCAN relaxation (12 atoms, 500 k-points, 4 steps): 3 s on one H100 GPU.", "r²SCAN single point with band energies (12 atoms, 256 k-points, bands at 150 k-points): 23 s on 16 vCPUs (Intel Xeon).", "Together these used 36 vCPU-minutes and 14 s of an H100."]}}